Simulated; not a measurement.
{"material": "amorphous Ga₀.₉Al₀.₁O₀.₉₁N₀.₃₉ on Si", "family": "amorphous insulators on silicon, germanium and other cubic channels", "design": {"channel": "Si", "host": "Ga", "guest": "Al", "share": 0.1, "nitrogen": 0.3}, "what": "one periodic stack of amorphous Ga₀.₉Al₀.₁O₀.₉₁N₀.₃₉ and Si(001), with two interfaces", "formula": "Al6Ga57N29O67Si88", "method": "A stack is periodic, with two abrupt interfaces on Si(001), and has no native oxide, interlayer, hydrogen or fixed charge. The insulator has just enough extra anions to take the electrons of the faces' cut bonds. The insulator was melted and quenched between the faces by the learned potential PET-MAD, with every mass set to 25 u, under restraints that keep the channel whole, its back bonds free of anions, the anions apart and the film unpolarised. Then r²SCAN relaxed it for up to about eight steps at one k-point, with the channel's inner planes held, and lined up the two sides by the potentials at their atoms. The insulator's edges are medians over 6 cells of the glass alone, which PET-MAD quenched and r²SCAN relaxed. They are from PBE0 with 1/ε∞ of exact exchange, in one snapshot of PET-MAD's zero-point and 300 K vibrations. The channel's edges are HSE06's at r²SCAN's lattice, with the valence edge raised as spin–orbit coupling raises r²SCAN's. The code is our DFT code, but for the channel's lattice and spin–orbit shift and the glass's ε∞, which are VASP's.", "check_against_measurements": {"summary": "This method failed its check, against internal photoemission from one group on 12 channels and photoemission from seven groups on silicon. Between channels, a change in the insulator's conduction edge over the channel's valence edge was 0.68 eV off (root mean square), where 0.5 was allowed and predicting no change gives 0.70. A change of insulator was 0.69 eV off for electrons, against 0.64, and 0.87 for holes, against 0.92. Without silica, both were about twice as far off as predicting no change. Against internal photoemission, the conduction edges of insulators other than silica lay 0.5 eV too low on silicon, on average, and 0.5 eV too high on germanium. Barriers for holes were 0.7 eV too high on average, and Al₂O₃'s and HfO₂'s on silicon 0.9 to 2.3 eV too high. Nine of the alloy channels weren't compared, SiGe among them. The channel's gap, which the barrier for electrons subtracts, is unchecked, as are the density, the permittivity and the bonds.", "properties": {}}, "caveats": ["The potential feels no long-range field, and it sets where the ions near the interface end up, and so the interface's dipole. Melting eight pairs again in r²SCAN moved their mean barriers by up to 0.7 eV, and the standard errors leave that out.", "A stack has a gap if r²SCAN gives it over 0.3 eV at its one k-point. The others are averaged in, and the mean is unsound if they are the majority.", "By our own rule, a cell is partly crystallised if its cations' strongest Bragg peak is over half a perfect crystal's. Glassy ones have 0.15 to 0.4 of it, and some lie between.", "The hybrid's gaps of these glasses can miss those of real films by about 2 eV either way. Silica's is 9.9 eV against a measured 8.9 (Afanas'ev and Stesmans, 2000)."], "this_stack": {"electron_barrier_ev": null, "hole_barrier_ev": null, "r2scan_gap_at_one_k_point_ev": 0.018}, "mean_of_all_stacks": {"electron_barrier_ev": null, "hole_barrier_ev": null, "percent_with_a_gap": 0.0}, "partly_crystallised": false, "strongest_bragg_peak_of_the_cations": 0.211, "mean_atom_of_the_channel_faces": {"bonds_to_insulator_anions": 2.0, "bonds_to_insulator_cations": 0.062, "bonds_along_the_face": 0.0, "share_with_under_four_bonds": 0.062}, "largest_force_left_ev_angstrom": 0.092, "quench_ps": 14.1, "structure_from_learned_potential": {"lattice_angstrom": [[10.88, 0.0, 0.0], [0.0, 10.88, 0.0], [0.0, 0.0, 32.753]], "sites_fractional": [["Si", 0.036, 0.0042, 0.4045], ["Si", 0.2226, 0.2264, 0.4098], ["Si", 0.0248, 0.5196, 0.4182], ["Si", 0.2349, 0.7254, 0.4159], ["Si", 0.5175, 0.0293, 0.4127], ["Si", 0.7453, 0.2135, 0.4224], ["Si", 0.5453, 0.5076, 0.4287], ["Si", 0.7388, 0.7209, 0.4198], ["Si", 0.1222, 0.3793, 0.3729], ["Si", 0.3807, 0.1344, 0.3707], ["Si", 0.1448, 0.8633, 0.3673], ["Si", 0.3885, 0.6108, 0.3811], ["Si", 0.6428, 0.3731, 0.3801], ["Si", 0.8764, 0.1165, 0.3738], ["Si", 0.6268, 0.8697, 0.378], ["Si", 0.88, 0.6229, 0.3757], ["Si", 0.9961, 0.2506, 0.3326], ["Si", 0.2593, 0.0039, 0.3299], ["Si", 0.999, 0.7485, 0.3317], ["Si", 0.2563, 0.5015, 0.334], ["Si", 0.5095, 0.2619, 0.3333], ["Si", 0.7474, 0.9945, 0.3332], ["Si", 0.4988, 0.7462, 0.3356], ["Si", 0.7537, 0.4991, 0.3341], ["Si", 0.125, 0.125, 0.2906], ["Si", 0.375, 0.375, 0.2906], ["Si", 0.125, 0.625, 0.2906], ["Si", 0.375, 0.875, 0.2906], ["Si", 0.625, 0.125, 0.2906], ["Si", 0.875, 0.375, 0.2906], ["Si", 0.625, 0.625, 0.2906], ["Si", 0.875, 0.875, 0.2906], ["Si", 0.0, 0.0, 0.2491], ["Si", 0.25, 0.25, 0.2491], ["Si", 0.0, 0.5, 0.2491], ["Si", 0.25, 0.75, 0.2491], ["Si", 0.5, 0.0, 0.2491], ["Si", 0.75, 0.25, 0.2491], ["Si", 0.5, 0.5, 0.2491], ["Si", 0.75, 0.75, 0.2491], ["Si", 0.125, 0.375, 0.2076], ["Si", 0.375, 0.125, 0.2076], ["Si", 0.125, 0.875, 0.2076], ["Si", 0.375, 0.625, 0.2076], ["Si", 0.625, 0.375, 0.2076], ["Si", 0.875, 0.125, 0.2076], ["Si", 0.625, 0.875, 0.2076], ["Si", 0.875, 0.625, 0.2076], ["Si", 0.0, 0.25, 0.1661], ["Si", 0.25, 0.0, 0.1661], ["Si", 0.0, 0.75, 0.1661], ["Si", 0.25, 0.5, 0.1661], ["Si", 0.5, 0.25, 0.1661], ["Si", 0.75, 0.0, 0.1661], ["Si", 0.5, 0.75, 0.1661], ["Si", 0.75, 0.5, 0.1661], ["Si", 0.125, 0.125, 0.1246], ["Si", 0.375, 0.375, 0.1246], ["Si", 0.125, 0.625, 0.1246], ["Si", 0.375, 0.875, 0.1246], ["Si", 0.625, 0.125, 0.1246], ["Si", 0.875, 0.375, 0.1246], ["Si", 0.625, 0.625, 0.1246], ["Si", 0.875, 0.875, 0.1246], ["Si", 0.0048, 0.0029, 0.0801], ["Si", 0.2536, 0.2455, 0.0811], ["Si", 0.9894, 0.5057, 0.0824], ["Si", 0.2464, 0.7517, 0.0848], ["Si", 0.5005, 0.9996, 0.0841], ["Si", 0.7489, 0.2556, 0.0806], ["Si", 0.4981, 0.4976, 0.0819], ["Si", 0.7527, 0.7507, 0.0837], ["Si", 0.1299, 0.389, 0.0444], ["Si", 0.3774, 0.1102, 0.0387], ["Si", 0.1402, 0.8767, 0.0393], ["Si", 0.3697, 0.6295, 0.0439], ["Si", 0.6169, 0.3756, 0.0365], ["Si", 0.877, 0.1316, 0.0379], ["Si", 0.6357, 0.8841, 0.0446], ["Si", 0.8643, 0.6299, 0.0374], ["Si", 0.0144, 0.2703, 0.0009], ["Si", 0.3053, 0.9506, 0.9904], ["Si", 0.0175, 0.7435, 0.0005], ["Si", 0.2237, 0.5319, 0.0003], ["Si", 0.5142, 0.2151, 0.9961], ["Si", 0.7348, 0.0205, 0.9923], ["Si", 0.5023, 0.7568, 0.0072], ["Si", 0.6986, 0.5398, 0.9946], ["Ga", 0.398, 0.6061, 0.7815], ["N", 0.7597, 0.2591, 0.9024], ["O", 0.0071, 0.9402, 0.8227], ["O", 0.7901, 0.5714, 0.7524], ["Ga", 0.0188, 0.3316, 0.7986], ["O", 0.4311, 0.0965, 0.5768], ["O", 0.6266, 0.1224, 0.427], ["O", 0.6072, 0.3217, 0.568], ["Ga", 0.0515, 0.2838, 0.569], ["Ga", 0.5324, 0.4255, 0.5296], ["O", 0.8874, 0.2573, 0.7713], ["O", 0.3845, 0.8662, 0.837], ["O", 0.8026, 0.2351, 0.4669], ["O", 0.2988, 0.0491, 0.6817], ["O", 0.9822, 0.3801, 0.8496], ["Ga", 0.7035, 0.198, 0.6738], ["Al", 0.5844, 0.8346, 0.768], ["Ga", 0.1253, 0.6282, 0.7906], ["Al", 0.3397, 0.9544, 0.5784], ["Ga", 0.9159, 0.4988, 0.7257], ["O", 0.8058, 0.7653, 0.4637], ["Ga", 0.3557, 0.352, 0.4821], ["Ga", 0.2026, 0.1246, 0.7254], ["O", 0.1338, 0.7931, 0.672], ["O", 0.4369, 0.2378, 0.955], ["Ga", 0.4961, 0.5983, 0.9315], ["Al", 0.9559, 0.4567, 0.5115], ["N", 0.2701, 0.6061, 0.8235], ["Ga", 0.2933, 0.4121, 0.6358], ["N", 0.7731, 0.0801, 0.829], ["N", 0.5178, 0.4521, 0.9011], ["Ga", 0.9205, 0.8783, 0.4836], ["O", 0.2439, 0.2714, 0.4564], ["O", 0.0521, 0.0483, 0.7412], ["Ga", 0.6727, 0.6886, 0.5003], ["Ga", 0.0351, 0.9072, 0.7686], ["Ga", 0.416, 0.8746, 0.4844], ["O", 0.2775, 0.7932, 0.4593], ["Ga", 0.9029, 0.1948, 0.9249], ["Ga", 0.1488, 0.62, 0.688], ["N", 0.3897, 0.8554, 0.622], ["O", 0.4454, 0.21, 0.7168], ["O", 0.4136, 0.4643, 0.7472], ["Ga", 0.236, 0.4247, 0.7364], ["Ga", 0.5318, 0.3502, 0.7359], ["Ga", 0.237, 0.9155, 0.6467], ["N", 0.5755, 0.6372, 0.9814], ["O", 0.5702, 0.108, 0.6499], ["O", 0.3304, 0.6419, 0.9056], ["N", 0.3125, 0.5538, 0.6059], ["N", 0.1911, 0.442, 0.6803], ["O", 0.7083, 0.8885, 0.9595], ["Ga", 0.636, 0.6483, 0.8496], ["N", 0.5753, 0.6551, 0.6391], ["O", 0.9819, 0.38, 0.6147], ["Ga", 0.2266, 0.1254, 0.8195], ["Ga", 0.057, 0.3366, 0.6637], ["Ga", 0.4031, 0.6902, 0.6187], ["N", 0.7534, 0.774, 0.5542], ["N", 0.0283, 0.8401, 0.5292], ["N", 0.7804, 0.1069, 0.718], ["Ga", 0.4332, 0.0252, 0.8659], ["O", 0.8494, 0.0503, 0.9557], ["Ga", 0.9955, 0.8055, 0.8567], ["O", 0.6356, 0.3669, 0.6906], ["Ga", 0.6918, 0.9266, 0.5336], ["O", 0.0631, 0.545, 0.9021], ["O", 0.6474, 0.8374, 0.7184], ["O", 0.5925, 0.2449, 0.7763], ["Ga", 0.2461, 0.5038, 0.5535], ["O", 0.1681, 0.8072, 0.7776], ["N", 0.9912, 0.1388, 0.5461], ["O", 0.05, 0.472, 0.7655], ["O", 0.2583, 0.4522, 0.9599], ["N", 0.363, 0.3691, 0.5394], ["Ga", 0.1609, 0.995, 0.9031], ["O", 0.4373, 0.7651, 0.762], ["Ga", 0.427, 0.2995, 0.9043], ["Ga", 0.1438, 0.3978, 0.9205], ["O", 0.2783, 0.3688, 0.8826], ["Ga", 0.7443, 0.1581, 0.7769], ["O", 0.0805, 0.1851, 0.6852], ["O", 0.5728, 0.7202, 0.8983], ["O", 0.8973, 0.5921, 0.5289], ["O", 0.5001, 0.1977, 0.8637], ["O", 0.6895, 0.0827, 0.5534], ["N", 0.4297, 0.8573, 0.9715], ["N", 0.3072, 0.054, 0.7731], ["Ga", 0.9371, 0.5346, 0.86], ["Ga", 0.9302, 0.5388, 0.6273], ["O", 0.8083, 0.9931, 0.4976], ["O", 0.2459, 0.6295, 0.5192], ["O", 0.9625, 0.8074, 0.9589], ["N", 0.8191, 0.8604, 0.6597], ["Ga", 0.2848, 0.7486, 0.8602], ["O", 0.7639, 0.5427, 0.8677], ["Ga", 0.7714, 0.3565, 0.5848], ["Ga", 0.3434, 0.2412, 0.5785], ["Ga", 0.6793, 0.6456, 0.5852], ["O", 0.8453, 0.8549, 0.8822], ["Ga", 0.6639, 0.1492, 0.8746], ["O", 0.5703, 0.9907, 0.7799], ["O", 0.4336, 0.0039, 0.4523], ["O", 0.9991, 0.0712, 0.8953], ["Ga", 0.1872, 0.7791, 0.5123], ["O", 0.196, 0.2898, 0.6021], ["O", 0.1253, 0.6293, 0.43], ["Ga", 0.3729, 0.5092, 0.8631], ["O", 0.9727, 0.4576, 0.4589], ["O", 0.0704, 0.1787, 0.8182], ["Ga", 0.7153, 0.9155, 0.8448], ["N", 0.6883, 0.7734, 0.8103], ["O", 0.8912, 0.8381, 0.7499], ["O", 0.2052, 0.2743, 0.7588], ["N", 0.1857, 0.9917, 0.5981], ["N", 0.274, 0.0827, 0.8713], ["Al", 0.8552, 0.8971, 0.9343], ["O", 0.6243, 0.1175, 0.9832], ["O", 0.7541, 0.2264, 0.6216], ["O", 0.8605, 0.3407, 0.5377], ["N", 0.7623, 0.5099, 0.6132], ["O", 0.1263, 0.1158, 0.4175], ["O", 0.9124, 0.3512, 0.6969], ["Ga", 0.8327, 0.703, 0.7837], ["Ga", 0.4709, 0.1158, 0.7649], ["Ga", 0.7977, 0.9325, 0.7115], ["N", 0.1421, 0.8139, 0.8892], ["O", 0.5685, 0.8346, 0.5047], ["O", 0.3145, 0.8928, 0.5291], ["O", 0.5975, 0.5792, 0.5402], ["O", 0.0966, 0.4212, 0.5379], ["Ga", 0.9446, 0.0884, 0.8415], ["N", 0.1305, 0.6474, 0.9819], ["Ga", 0.063, 0.9946, 0.5608], ["N", 0.5015, 0.4265, 0.4711], ["Ga", 0.6439, 0.4974, 0.655], ["Al", 0.4212, 0.1503, 0.667], ["O", 0.2198, 0.005, 0.9548], ["O", 0.0197, 0.9191, 0.4439], ["O", 0.4057, 0.2825, 0.6348], ["Ga", 0.6008, 0.1562, 0.5932], ["N", 0.9737, 0.6021, 0.681], ["N", 0.5929, 0.9789, 0.8838], ["Ga", 0.6684, 0.7792, 0.6654], ["Ga", 0.9628, 0.7689, 0.657], ["Al", 0.9212, 0.7265, 0.5546], ["N", 0.0297, 0.2881, 0.9504], ["O", 0.5071, 0.5643, 0.8246], ["Ga", 0.15, 0.6752, 0.9263], ["Ga", 0.5613, 0.87, 0.929], ["N", 0.9713, 0.6677, 0.821], ["O", 0.9744, 0.6916, 0.6045], ["Ga", 0.6979, 0.4196, 0.9049], ["N", 0.6387, 0.6239, 0.4458], ["Ga", 0.8432, 0.1582, 0.5161], ["Ga", 0.322, 0.8803, 0.7832], ["O", 0.7562, 0.4845, 0.9534], ["O", 0.2243, 0.6051, 0.7401], ["Ga", 0.9439, 0.1844, 0.7215]]}, "structure_after_r2scan": {"lattice_angstrom": [[10.88, 0.0, 0.0], [0.0, 10.88, 0.0], [0.0, 0.0, 32.753]], "sites_fractional": [["Si", 0.0345, 0.0029, 0.405], ["Si", 0.2202, 0.2268, 0.4096], ["Si", 0.0216, 0.5188, 0.4181], ["Si", 0.232, 0.7246, 0.4156], ["Si", 0.5151, 0.0301, 0.413], ["Si", 0.7433, 0.213, 0.4222], ["Si", 0.5401, 0.5085, 0.4278], ["Si", 0.735, 0.7225, 0.4193], ["Si", 0.1201, 0.3795, 0.3727], ["Si", 0.3792, 0.1347, 0.3707], ["Si", 0.1425, 0.8625, 0.3672], ["Si", 0.3866, 0.6115, 0.3806], ["Si", 0.641, 0.373, 0.3802], ["Si", 0.8749, 0.1157, 0.3739], ["Si", 0.6245, 0.8705, 0.378], ["Si", 0.8774, 0.6234, 0.3758], ["Si", 0.9954, 0.2494, 0.3328], ["Si", 0.258, 0.0033, 0.3304], ["Si", 0.9979, 0.7475, 0.3317], ["Si", 0.2546, 0.5012, 0.334], ["Si", 0.5089, 0.2609, 0.3333], ["Si", 0.7463, 0.9943, 0.3333], ["Si", 0.4982, 0.7465, 0.3354], ["Si", 0.7525, 0.4985, 0.334], ["Si", 0.125, 0.125, 0.2906], ["Si", 0.375, 0.375, 0.2906], ["Si", 0.125, 0.625, 0.2906], ["Si", 0.375, 0.875, 0.2906], ["Si", 0.625, 0.125, 0.2906], ["Si", 0.875, 0.375, 0.2906], ["Si", 0.625, 0.625, 0.2906], ["Si", 0.875, 0.875, 0.2906], ["Si", 0.0, 0.0, 0.2491], ["Si", 0.25, 0.25, 0.2491], ["Si", 0.0, 0.5, 0.2491], ["Si", 0.25, 0.75, 0.2491], ["Si", 0.5, 0.0, 0.2491], ["Si", 0.75, 0.25, 0.2491], ["Si", 0.5, 0.5, 0.2491], ["Si", 0.75, 0.75, 0.2491], ["Si", 0.125, 0.375, 0.2076], ["Si", 0.375, 0.125, 0.2076], ["Si", 0.125, 0.875, 0.2076], ["Si", 0.375, 0.625, 0.2076], ["Si", 0.625, 0.375, 0.2076], ["Si", 0.875, 0.125, 0.2076], ["Si", 0.625, 0.875, 0.2076], ["Si", 0.875, 0.625, 0.2076], ["Si", 0.0, 0.25, 0.1661], ["Si", 0.25, 0.0, 0.1661], ["Si", 0.0, 0.75, 0.1661], ["Si", 0.25, 0.5, 0.1661], ["Si", 0.5, 0.25, 0.1661], ["Si", 0.75, 0.0, 0.1661], ["Si", 0.5, 0.75, 0.1661], ["Si", 0.75, 0.5, 0.1661], ["Si", 0.125, 0.125, 0.1246], ["Si", 0.375, 0.375, 0.1246], ["Si", 0.125, 0.625, 0.1246], ["Si", 0.375, 0.875, 0.1246], ["Si", 0.625, 0.125, 0.1246], ["Si", 0.875, 0.375, 0.1246], ["Si", 0.625, 0.625, 0.1246], ["Si", 0.875, 0.875, 0.1246], ["Si", 0.0038, 0.0046, 0.0803], ["Si", 0.2523, 0.2459, 0.0816], ["Si", 0.9872, 0.5068, 0.0827], ["Si", 0.2431, 0.7538, 0.0845], ["Si", 0.4981, 0.0011, 0.0843], ["Si", 0.7468, 0.2572, 0.0808], ["Si", 0.4961, 0.4988, 0.0821], ["Si", 0.7501, 0.753, 0.084], ["Si", 0.1277, 0.3888, 0.0452], ["Si", 0.3726, 0.1102, 0.0386], ["Si", 0.1342, 0.8782, 0.0384], ["Si", 0.3655, 0.629, 0.044], ["Si", 0.6139, 0.3763, 0.0363], ["Si", 0.8723, 0.1306, 0.0384], ["Si", 0.6316, 0.8845, 0.0446], ["Si", 0.8588, 0.6297, 0.0378], ["Si", 0.009, 0.271, 0.0025], ["Si", 0.2976, 0.9537, 0.9906], ["Si", 0.0098, 0.7432, 0.0017], ["Si", 0.2185, 0.5323, 0.0012], ["Si", 0.5103, 0.2156, 0.9974], ["Si", 0.7287, 0.0207, 0.9937], ["Si", 0.4974, 0.7573, 0.0086], ["Si", 0.6951, 0.5397, 0.9953], ["Ga", 0.3867, 0.6047, 0.7834], ["N", 0.7477, 0.2593, 0.9042], ["O", 0.9934, 0.9413, 0.8236], ["O", 0.7786, 0.5724, 0.7544], ["Ga", 0.9792, 0.3365, 0.8028], ["O", 0.4204, 0.0966, 0.576], ["O", 0.6242, 0.1228, 0.4273], ["O", 0.5961, 0.3187, 0.5667], ["Ga", 0.0425, 0.2816, 0.5709], ["Ga", 0.525, 0.4261, 0.5287], ["O", 0.8605, 0.2563, 0.7725], ["O", 0.3722, 0.8669, 0.8376], ["O", 0.801, 0.2355, 0.4666], ["O", 0.2862, 0.0479, 0.6801], ["O", 0.9544, 0.3821, 0.8542], ["Ga", 0.6901, 0.1938, 0.6744], ["Al", 0.572, 0.8335, 0.7682], ["Ga", 0.1113, 0.6236, 0.7931], ["Al", 0.329, 0.9549, 0.5784], ["Ga", 0.902, 0.4987, 0.7273], ["O", 0.8017, 0.767, 0.4628], ["Ga", 0.3463, 0.3577, 0.4816], ["Ga", 0.191, 0.1183, 0.7246], ["O", 0.1235, 0.788, 0.6722], ["O", 0.4302, 0.2396, 0.9568], ["Ga", 0.4881, 0.6017, 0.9334], ["Al", 0.9479, 0.4529, 0.5115], ["N", 0.2582, 0.6073, 0.825], ["Ga", 0.2834, 0.4095, 0.6364], ["N", 0.7588, 0.0787, 0.8308], ["N", 0.5082, 0.456, 0.9027], ["Ga", 0.9153, 0.8786, 0.4835], ["O", 0.2376, 0.2711, 0.4566], ["O", 0.0388, 0.0467, 0.7425], ["Ga", 0.6668, 0.688, 0.4997], ["Ga", 0.0226, 0.9057, 0.7699], ["Ga", 0.4094, 0.8749, 0.4844], ["O", 0.2736, 0.7913, 0.4593], ["Ga", 0.893, 0.1961, 0.9262], ["Ga", 0.1378, 0.6138, 0.6893], ["N", 0.3777, 0.8541, 0.6216], ["O", 0.4339, 0.2089, 0.7155], ["O", 0.4034, 0.4609, 0.7498], ["Ga", 0.2313, 0.4182, 0.7381], ["Ga", 0.5228, 0.3478, 0.736], ["Ga", 0.2252, 0.9105, 0.6465], ["N", 0.5728, 0.6391, 0.9823], ["O", 0.5586, 0.1027, 0.6492], ["O", 0.3208, 0.6452, 0.9067], ["N", 0.2952, 0.554, 0.607], ["N", 0.1843, 0.4368, 0.6821], ["O", 0.6979, 0.8902, 0.9596], ["Ga", 0.6217, 0.6509, 0.8514], ["N", 0.565, 0.6604, 0.6357], ["O", 0.9756, 0.3777, 0.6167], ["Ga", 0.2106, 0.1416, 0.8141], ["Ga", 0.0464, 0.3365, 0.6665], ["Ga", 0.3927, 0.6885, 0.6181], ["N", 0.7465, 0.7715, 0.5527], ["N", 0.0201, 0.8381, 0.5294], ["N", 0.7676, 0.1018, 0.7187], ["Ga", 0.418, 0.0328, 0.8655], ["O", 0.8411, 0.0497, 0.9555], ["Ga", 0.9851, 0.8083, 0.8583], ["O", 0.6312, 0.3578, 0.6919], ["Ga", 0.6861, 0.9251, 0.5328], ["O", 0.0552, 0.5484, 0.9031], ["O", 0.6351, 0.8335, 0.7184], ["O", 0.5734, 0.2394, 0.7771], ["Ga", 0.2343, 0.5032, 0.554], ["O", 0.1536, 0.8035, 0.7781], ["N", 0.9808, 0.1376, 0.5475], ["O", 0.0301, 0.4668, 0.7691], ["O", 0.2523, 0.4547, 0.9601], ["N", 0.3548, 0.373, 0.539], ["Ga", 0.1521, 0.002, 0.9016], ["O", 0.4243, 0.7635, 0.7633], ["Ga", 0.4177, 0.3049, 0.9069], ["Ga", 0.1338, 0.4003, 0.9227], ["O", 0.2682, 0.3708, 0.8843], ["Ga", 0.722, 0.1487, 0.7779], ["O", 0.0679, 0.1845, 0.6873], ["O", 0.5603, 0.7244, 0.8995], ["O", 0.8918, 0.5897, 0.5282], ["O", 0.4877, 0.2018, 0.8661], ["O", 0.6802, 0.0807, 0.5529], ["N", 0.4217, 0.8569, 0.9732], ["N", 0.2938, 0.0469, 0.7713], ["Ga", 0.9231, 0.5406, 0.8639], ["Ga", 0.9158, 0.5349, 0.6284], ["O", 0.8029, 0.9936, 0.4974], ["O", 0.2351, 0.6276, 0.5189], ["O", 0.9535, 0.8049, 0.9595], ["N", 0.809, 0.857, 0.6604], ["Ga", 0.2732, 0.7506, 0.8614], ["O", 0.75, 0.5474, 0.8694], ["Ga", 0.7578, 0.3554, 0.585], ["Ga", 0.3389, 0.2446, 0.5778], ["Ga", 0.67, 0.6456, 0.585], ["O", 0.834, 0.8565, 0.8835], ["Ga", 0.6503, 0.1498, 0.8769], ["O", 0.5613, 0.9919, 0.7776], ["O", 0.4303, 0.0044, 0.4524], ["O", 0.991, 0.0765, 0.8953], ["Ga", 0.1798, 0.7788, 0.5124], ["O", 0.1899, 0.2864, 0.6018], ["O", 0.1233, 0.6278, 0.4293], ["Ga", 0.3607, 0.5118, 0.8655], ["O", 0.9712, 0.4561, 0.4589], ["O", 0.0495, 0.1862, 0.8172], ["Ga", 0.7011, 0.9151, 0.847], ["N", 0.6749, 0.7746, 0.8116], ["O", 0.8789, 0.8356, 0.7516], ["O", 0.2085, 0.2654, 0.7606], ["N", 0.1738, 0.9869, 0.5981], ["N", 0.2568, 0.0857, 0.8655], ["Al", 0.8449, 0.8954, 0.9358], ["O", 0.6194, 0.1191, 0.9831], ["O", 0.7413, 0.2244, 0.6216], ["O", 0.8495, 0.3396, 0.5382], ["N", 0.7494, 0.5077, 0.6135], ["O", 0.1252, 0.1151, 0.4166], ["O", 0.9039, 0.3501, 0.6994], ["Ga", 0.82, 0.7027, 0.7862], ["Ga", 0.4544, 0.1127, 0.7632], ["Ga", 0.7866, 0.9278, 0.7124], ["N", 0.132, 0.8172, 0.8901], ["O", 0.5623, 0.834, 0.5036], ["O", 0.3071, 0.892, 0.529], ["O", 0.5925, 0.578, 0.5392], ["O", 0.0867, 0.4174, 0.5389], ["Ga", 0.9312, 0.0892, 0.8423], ["N", 0.1232, 0.6471, 0.9832], ["Ga", 0.0511, 0.9917, 0.5612], ["N", 0.4927, 0.429, 0.4703], ["Ga", 0.6261, 0.4962, 0.6557], ["Al", 0.4103, 0.1483, 0.666], ["O", 0.2243, 0.0098, 0.9518], ["O", 0.0194, 0.9216, 0.4453], ["O", 0.3986, 0.2821, 0.6341], ["Ga", 0.5922, 0.1538, 0.593], ["N", 0.9627, 0.5979, 0.6818], ["N", 0.5764, 0.9813, 0.8845], ["Ga", 0.6523, 0.7842, 0.664], ["Ga", 0.9516, 0.7647, 0.6578], ["Al", 0.9136, 0.7227, 0.5546], ["N", 0.0195, 0.2903, 0.9517], ["O", 0.4941, 0.5657, 0.8266], ["Ga", 0.1413, 0.6794, 0.928], ["Ga", 0.5493, 0.8744, 0.9306], ["N", 0.9589, 0.6688, 0.8234], ["O", 0.9617, 0.6871, 0.6051], ["Ga", 0.6875, 0.4208, 0.9064], ["N", 0.6343, 0.625, 0.4444], ["Ga", 0.8345, 0.1587, 0.5165], ["Ga", 0.3066, 0.8775, 0.7845], ["O", 0.7529, 0.488, 0.9533], ["O", 0.2063, 0.5966, 0.7425], ["Ga", 0.9279, 0.1829, 0.7237]]}, "definitions": "The barrier for holes is the channel's valence edge less the insulator's, and that for electrons is the insulator's conduction edge less the channel's. By our own rule, the glass's valence edge passes over one filled level for every 20 anions, which in oxides usually puts it 0.2 to 0.7 eV under the highest, and with nitrogen can put it further. Its conduction edge passes over up to as many empty levels that are spread over fewer than ten atoms.", "notes_on_the_results": {"why_null": "Most of this design's stacks have no gap, so charge can cross their interfaces and pin the line-up. The mean barriers are left null, as are those of each stack with no gap."}, "run_times": ["r²SCAN and HSE06 on the channel's crystal in our DFT code (8 atoms): 26 s on 16 vCPUs (Intel Xeon).", "melt, quench and vibrations of the glass with PET-MAD, 6 runs (129 atoms): 1,239 to 4,733 s each on 4 vCPUs (AMD EPYC, Intel Xeon).", "r²SCAN relaxation of the glass in our DFT code, 6 runs (129 atoms): 116 to 1,002 s each on 16 vCPUs (AMD EPYC, Intel Xeon).", "levels of the glass in our DFT code, once with HSE06 and twice with dielectric-dependent PBE0, 6 runs (129 atoms): 725 to 1,958 s each on 16 vCPUs (AMD EPYC, Intel Xeon).", "melt and quench of the insulator on the channel with PET-MAD, 10 runs (247 atoms): 1,056 to 2,145 s each on 16 vCPUs (AMD EPYC).", "r²SCAN relaxation of the stack in our DFT code, 10 runs (247 atoms): 146 to 595 s each on 16 vCPUs (AMD EPYC, Intel Xeon)."]}